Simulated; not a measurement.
{"formula": "RbSc5Te8", "space_group": "C2/m", "property": "Bader charges", "method": {"name": "r²SCAN+rVV10, with Bader's analysis of the density", "program": "our DFT code", "known_error": "In our tests on over 100 crystals, our DFT code's and VASP's mean charges of an element differed by 0.01 e in the median, and by about 0.3 e at most, in perchlorates, where our DFT code's match a calculation with all the electrons."}, "notes": ["Sites are numbered by element in the order of the structure's list, and are given only where an element's atoms differ by 0.05 e or more.", "A Bader charge is not an oxidation state: in a salt it's usually smaller, and in an alloy it also counts how the atoms share the space.", "Our own script averages the atoms' charges, and gives any maximum of the density on a bond between two like atoms of a non-metal or metalloid to those atoms.", "The values leave out spin–orbit coupling.", "The remaining notes are on the crystal's structure and ground state.", "Without spin–orbit coupling, a narrow gap in r²SCAN+rVV10 of a compound of Sb, Te, Hg or Tl can be too wide as well as too narrow.", "With spin–orbit coupling a gap in r²SCAN+rVV10 is usually too narrow, so it needn't be nearer the real one than the gap without."], "values": {"mean_charges_e": {"Rb": 0.84, "Sc": 1.69, "Te": -1.16}, "charges_of_unlike_sites_e": {"Te1": -1.16, "Te2": -1.21, "Te3": -1.12, "Te4": -1.14}, "mean_basin_volumes_Å3": {"Rb": 31.8, "Sc": 11.7, "Te": 43.6}}, "structure": {"cell": {"a": 21.342, "b": 4.149, "c": 10.239, "beta": 104.3}, "sites": [["Rb", "2a", 0, 0, 0], ["Sc", "2d", 0, 0.5, 0.5], ["Sc", "4i", 0.1557, 0, 0.4766], ["Sc", "4i", 0.2052, 0, 0.845], ["Te", "4i", 0.0749, 0, 0.6659], ["Te", "4i", 0.2623, 0, 0.3415], ["Te", "4i", 0.3361, 0, 0.0015], ["Te", "4i", 0.4156, 0, 0.6865]], "relaxed_in": "r²SCAN+rVV10", "starting_structure": "a calculated one from the Materials Project"}, "ground_state": {"method": "r²SCAN+rVV10", "program": "our DFT code", "energy_above_hull_meV_per_atom": 0, "magnetic_order": "none"}, "run_times": {"this_property": ["Our DFT code, r²SCAN+rVV10 single point with Bader charges (14 atoms, 108 k-points): 22 s on 16 vCPUs (AMD EPYC)."]}}